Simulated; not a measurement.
{"formula": "Ru2VGe", "space_group": "P4/mmm", "property": "electric field gradients and quadrupole couplings", "method": {"name": "r²SCAN", "program": "dft", "known_error": "In our tests on 74 crystals, none a known magnet or with a U, 83 quadrupole couplings lay typically 10% from the measured ones, but small ones can be far off, and in four salts with nearly degenerate d orbitals Fe's Mössbauer splittings were mostly 1.6 to 3 times too large."}, "notes": ["The gradients are for atoms at rest. Vzz is the tensor's principal value of largest size. A coupling is the size of eQVzz/h, for the isotope's tabulated quadrupole moment Q (Stone, IAEA, INDC(NDS)-0833, 2021).", "The gradients are those of the magnetic state, whose order, uneven filling of the orbitals or slight distortion can give a site a gradient or an asymmetry that the structure's symmetry forbids. Where it makes a site's atoms differ, the largest is given. An NQR line leaves out the hyperfine field of that order, which would split it.", "The remaining notes are on the crystal's structure and ground state.", "r²SCAN can give a metal moments that are too large, or that the real one lacks, and can choose the wrong order."], "caution": "Some of these results are doubtful; see the notes after them.", "values": {"sites": {"Ru": {"Vzz_1e21_V_per_m2": -1.79, "asymmetry": 0.69, "isotope": "101Ru", "quadrupole_coupling_size_MHz": 19.9, "highest_NQR_line_MHz": 5.55}, "V": {"Vzz_1e21_V_per_m2": 2.14, "asymmetry": 0.0, "Vzz_axis": "along c", "isotope": "51V", "quadrupole_coupling_size_MHz": 2.69, "highest_NQR_line_MHz": 0.577}, "Ge": {"Vzz_1e21_V_per_m2": 4.92, "asymmetry": 0.0, "isotope": "73Ge", "quadrupole_coupling_size_MHz": 23.3, "highest_NQR_line_MHz": 3.89}}}, "structure": {"cell": {"a": 4.217, "c": 3.021}, "sites": [["Ru", "2e", 0, 0.5, 0.5], ["V", "1a", 0, 0, 0], ["Ge", "1c", 0.5, 0.5, 0]], "relaxed_in": "r²SCAN", "starting_structure": "a calculated one from the Open Quantum Materials Database"}, "ground_state": {"method": "r²SCAN", "program": "dft", "energy_above_hull_meV_per_atom": 77, "magnetic_order": "antiferromagnetic"}, "notes_on_the_results": {"notes": ["By Löwdin's projections, V's d orbitals hold 3.77 electrons, and dxy + dx²−y² − (dxz + dyz)/2 − dz² is +0.23, with z along the axis of Vzz. These counts move charge from anions to cations, so they compare only between sites with like neighbours, and to about 0.03 electron. A positive imbalance makes Vzz more positive, but uneven p orbitals, which aren't counted, often outweigh it.", "At Ru and Ge, a coarser mesh of k-points may change the gradient by up to a quarter, or by 0.04 × 10²¹ V/m² where it is small.", "The remaining notes are on the crystal's structure and ground state.", "The crystal lies 77 meV per atom above another structure of this formula, one from the Materials Project in space group Fm-3m."]}, "run_times": {"this_property": ["r²SCAN single point with electric field gradients, 2 runs (8 atoms, spin-polarised): 52 s (1,782 k-points) and 97 s (3,528 k-points) on 16 vCPUs (Intel Xeon).", "r²SCAN single point (8 atoms, 1,920 k-points, spin-polarised): 27 s on 16 vCPUs (AMD EPYC).", "Together these used 47 vCPU-minutes."]}}